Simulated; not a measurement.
{"formula": "MgNiIr2", "space_group": "C2/m", "property": "plasma frequency and Fermi velocity", "method": {"name": "r²SCAN", "program": "The DFT code and BoltzTraP2 26.3.1", "known_error": "In our tests on 28 metals, its plasma frequencies missed the measured ones by 13% in the median and were mostly too high, most of all in the magnets Fe and FeSn, at 1.7 and 2.6 times the measured."}, "notes": ["BoltzTraP2 interpolated the bands from 1018 irreducible k-points. The sums over the Fermi surface are at 300 K, without spin–orbit coupling. The plasma frequency is Drude's, unscreened. All electrons are taken to have one mean free path λ, which isn't calculated. Correlations that make electrons heavier are left out.", "These are the figures of the magnetic order that is given, and can change much with that order.", "The remaining notes are on the crystal's structure and ground state.", "r²SCAN can give a metal moments that are too large, or that the real one lacks, and can choose the wrong order."], "caution": "The crystal's structure or ground state is in some doubt; see the notes after the results.", "values": {"plasma_frequency_eV": 4.89, "rms_fermi_velocity_1e5_m_per_s": 3.86, "resistivity_times_mean_free_path_1e-16_ohm_m2": 9.65, "lowest_plasma_frequency_eV": 2.93, "highest_plasma_frequency_eV": 6.23, "resistivity_times_mean_free_path_along_best_axis_1e-16_ohm_m2": 6.55, "resistivity_times_mean_free_path_along_worst_axis_1e-16_ohm_m2": 17.8, "spin_polarisation_of_current_percent": 15}, "structure": {"cell": {"a": 8.751, "b": 2.731, "c": 4.709, "beta": 100.98}, "sites": [["Mg", "2a", 0, 0, 0], ["Ni", "2d", 0, 0.5, 0.5], ["Ir", "4i", 0.2424, 0, 0.7354]], "relaxed_in": "r²SCAN", "starting_structure": "a calculated one from the Alexandria database"}, "ground_state": {"method": "r²SCAN", "program": "dft", "energy_above_hull_meV_per_atom": 108, "magnetic_order": "ferromagnetic", "kind_of_order_is_decided_in_this_method": false}, "notes_on_the_results": {"notes": ["The plasma frequency is 6.23 eV along b, 4.93 at 2° from c and 2.93 at 2° from the normal to the bc plane, with a root mean square of 4.89.", "The resistivity times λ is 6.55 × 10⁻¹⁶ Ω m² along b, 9.82 at 4° from c and 17.8 at 4° from the normal to the bc plane, with a harmonic mean of 9.65.", "The mean plasma frequency is 3.71 eV for the majority spin and 3.19 eV for the minority spin, which add in squares. In these sums the two spins have 0.30 and 0.55 states per eV and atom, with root-mean-square velocities of 4.92 and 3.13 × 10⁵ m/s. With one relaxation time, the current's spin polarisation is 15%, in favour of the majority spin.", "The remaining notes are on the crystal's structure and ground state.", "The magnetic order is undecided, since the lowest states are too close to rank with confidence."]}, "run_times": {"this_property": ["r²SCAN single point with band energies, 3 runs (4 atoms, 4,320 k-points, spin-polarised): from 20 s (bands at 320 k-points) to 53 s (bands at 1,018 k-points) on 16 vCPUs, summing to 96 s.", "BoltzTraP2, band interpolation and Boltzmann transport, 2 runs (4 atoms, 11 bands): 16 s (396 irreducible k-points) and 17 s (1,018 irreducible k-points) on 4 vCPUs (AMD EPYC).", "Together these used 28 vCPU-minutes."]}}